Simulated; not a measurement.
{"formula": "MnSiO3", "space_group": "P2_1/c", "property": "band gap", "method": {"name": "HSE06, without phonons or spin–orbit coupling", "program": "dft", "known_error": "We have no test on such salts of divalent manganese, and in our tests on ten ionic halides without moments, to which it gave 4 to 6 eV, HSE06 was 1.1 to 2.6 eV narrower than the measured band gap."}, "notes": ["HSE06's band edges were sought on its k-mesh, at points where the ground state's bands lie at or near their edges, and where its own levels pointed to a narrower gap. So a place that symmetry doesn't fix is usually taken from those bands, and is only rough.", "Excitations within a partly filled d shell can absorb light far below this gap.", "Coordinates of k are in the reciprocal axes of the conventional cell.", "The remaining notes are on the crystal's structure and ground state.", "The measured crystal that matches it was made under high pressure, and may be only metastable at normal pressure.", "r²SCAN+U can choose the wrong magnetic order, or give one to a crystal that really has none."], "values": {"band_gap_eV": 4.26, "gap_type": "indirect", "valence_top_at": "near k = (0.21, 0, −0.41)", "conduction_bottom_at": "Γ", "least_direct_gap_eV": 4.31, "least_direct_gap_at": "Γ", "sizes_of_the_largest_moments_within_atomic_spheres_μB": {"Mn": 4.24}}, "structure": {"cell": {"a": 9.616, "b": 9.234, "c": 5.318, "beta": 102.89}, "sites": [["Mn", "4e", 0.2481, 0.0122, 0.4797], ["Mn", "4e", 0.249, 0.649, 0.4836], ["Si", "4e", 0.0505, 0.1653, 0.8004], ["Si", "4e", 0.4552, 0.1628, 0.2414], ["O", "4e", 0.1013, 0.213, 0.1081], ["O", "4e", 0.1225, 0.6593, 0.77], ["O", "4e", 0.1297, 0.0182, 0.7548], ["O", "4e", 0.3722, 0.6615, 0.1945], ["O", "4e", 0.3801, 0.0071, 0.2187], ["O", "4e", 0.3968, 0.2404, 0.4792]], "relaxed_in": "r²SCAN+U (U = 1.7 eV on Mn)", "starting_structure": "a measured one from the Crystallography Open Database"}, "ground_state": {"method": "r²SCAN+U", "program": "dft", "energy_above_hull_meV_per_atom": 0, "band_gap_eV": 3.26, "magnetic_order": "antiferromagnetic"}, "run_times": {"this_property": ["HSE06 single point with band energies (40 atoms, 12 k-points, bands at 7 k-points, spin-polarised): 2.2 min on 16 vCPUs (AMD EPYC)."]}}